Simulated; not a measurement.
{"formula": "C26H16N8O4", "space_group": "P-1", "property": "band gap", "method": {"name": "HSE06, without phonons or spin–orbit coupling, but for the values that name the coupling", "program": "dft", "known_error": ""}, "notes": ["Coordinates of k are in the reciprocal axes of the conventional cell."], "structure": {"cell": {"a": 4.58, "b": 8.926, "c": 12.251, "alpha": 91.7, "beta": 98.7, "gamma": 89.97}, "sites": [["C", "2i", 0.0098, 0.2001, 0.2081], ["C", "2i", 0.0407, 0.2786, 0.9258], ["C", "2i", 0.0254, 0.7013, 0.2623], ["C", "2i", 0.1176, 0.2744, 0.1231], ["C", "2i", 0.1256, 0.2355, 0.3164], ["C", "2i", 0.1266, 0.7751, 0.1773], ["C", "2i", 0.1477, 0.7257, 0.3718], ["C", "2i", 0.2096, 0.3994, 0.7851], ["C", "2i", 0.3454, 0.343, 0.3368], ["C", "2i", 0.3544, 0.8791, 0.1968], ["C", "2i", 0.3746, 0.833, 0.3933], ["C", "2i", 0.442, 0.4126, 0.2474], ["C", "2i", 0.4753, 0.9079, 0.3078], ["H", "2i", 0.0443, 0.1825, 0.3844], ["H", "2i", 0.1046, 0.419, 0.5843], ["H", "2i", 0.1636, 0.8821, 0.8149], ["H", "2i", 0.3324, 0.9101, 0.0446], ["H", "2i", 0.4043, 0.4284, 0.9542], ["H", "2i", 0.3479, 0.0105, 0.6731], ["H", "2i", 0.4459, 0.3769, 0.4194], ["H", "2i", 0.4754, 0.8564, 0.478], ["O", "2i", 0.0522, 0.6494, 0.4529], ["O", "2i", 0.4543, 0.9481, 0.1133], ["N", "2i", 0.0175, 0.7695, 0.9814], ["N", "2i", 0.243, 0.3821, 0.8989], ["N", "2i", 0.3376, 0.4824, 0.7219], ["N", "2i", 0.331, 0.3803, 0.141]], "relaxed_in": "r²SCAN+rVV10", "starting_structure": "a measured one from the Crystallography Open Database"}, "values": {"band_gap_eV": 2.15, "gap_type": "indirect", "valence_top_at": "zone-boundary point k = (0.5, −0.5, 0)", "conduction_bottom_at": "zone-boundary point k = (0, 0.5, −0.5)", "least_direct_gap_eV": 2.29, "least_direct_gap_at": "zone-boundary point k = (0.5, 0, −0.5)", "band_gap_with_spin_orbit_eV": 2.15}, "ground_state": {"method": "r²SCAN+rVV10", "program": "dft", "energy_above_hull_meV_per_atom": 222, "band_gap_eV": 1.58, "magnetic_order": "none"}, "notes_on_the_results": {"notes": ["Spin–orbit coupling doesn't change the gap in r²SCAN on this structure, and so is taken not to change HSE06's.", "The remaining notes are on the crystal's structure and ground state.", "Its volume ends 5% smaller than in the measured structure from which it began. The calculation leaves out thermal and zero-point expansion."]}, "run_times": {"this_property": ["HSE06 single point with band energies (54 atoms, 20 k-points, bands at 8 k-points): 25 s on 32 vCPUs (AMD EPYC).", "r²SCAN single point, 2 runs (54 atoms): 7 s (20 k-points) and 17 s (96 k-points) on 16 vCPUs (AMD EPYC).", "r²SCAN single point with band energies, 3 runs (54 atoms, 20 k-points): from 11 s (bands at 30 k-points) to 27 s (bands at 98 k-points) on 16 vCPUs, summing to 54 s.", "r²SCAN+SOC single point with band energies (54 atoms, 20 k-points, with a search for the band edges over many further k-points): 24 s on 16 vCPUs (AMD EPYC).", "Together these used 41 vCPU-minutes.", "Of these, the runs added for a study of the band edges with spin–orbit coupling (methods run: r²SCAN, r²SCAN+SOC) used 27 vCPU-minutes.", "A calculation may also rest on runs that weren't added for it."]}}